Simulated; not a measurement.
{"formula": "C22H42Si2", "space_group": "P-1", "property": "orbital make-up of the electronic states", "method": {"name": "r²SCAN+rVV10, with Löwdin's projections of the states", "program": "our DFT code", "known_error": "In our tests on 61 crystals, our DFT code and VASP agreed within 0.05 eV on a centre and 1 point on a share nine times in ten, but another choice of orbitals often changes a share by 10 to 60% of itself, and typically moves a centre by 0.1 eV, or by 0.3 for an early metal's d and 0.7 for a metal's p."}, "notes": ["Our DFT code projects the states on free atoms' orbitals, made orthogonal by Löwdin's method, and our own script averages over energy, so counts and shares are approximate.", "A shell's centre is the mean energy of the middle 80% of its filled states, over all its element's atoms, and its marks are the means around their 10% and 90% points. Its count includes its share of the bonds, so a formally empty shell has one too.", "Energies are from the valence-band top, and states are counted down to −12 eV, or −17 for Si 3p and C 2p. A shell may have gaps between its marks, so its centre is a mean and needn't be a level. Weight in a distant band can pull a mark far out, and the centre too.", "The shares of the highest filled and the lowest empty state are means over any states that are degenerate with them. Those within 0.3 eV can differ, since a flatter band nearby can outweigh that state.", "The rest of the states lies in shells that aren't named, such as most elements' outer s, or in no orbital, as between the atoms.", "The remaining notes are on the crystal's structure and ground state.", "In a crystal of molecules, the gap in r²SCAN+rVV10 was typically 35 to 45% narrower than by G₀W₀ in our tests."], "structure": {"cell": {"a": 6.917, "b": 7.878, "c": 10.346, "alpha": 90.77, "beta": 83.16, "gamma": 80.17}, "sites": [["Si", "2i", 0.2508, 0.2206, 0.2304], ["C", "2i", 0.0149, 0.7299, 0.8038], ["C", "2i", 0.0283, 0.7551, 0.9492], ["C", "2i", 0.1134, 0.5477, 0.7549], ["C", "2i", 0.1269, 0.2049, 0.4999], ["C", "2i", 0.2404, 0.8598, 0.2427], ["C", "2i", 0.2635, 0.2913, 0.4042], ["C", "2i", 0.3617, 0.9895, 0.1801], ["C", "2i", 0.3831, 0.3567, 0.1213], ["C", "2i", 0.4201, 0.0609, 0.8004], ["C", "2i", 0.458, 0.4489, 0.0428], ["C", "2i", 0.4713, 0.2716, 0.4453], ["H", "2i", -0.0245, 0.2237, 0.4753], ["H", "2i", 0.027, 0.4517, 0.7941], ["H", "2i", 0.0485, 0.1185, 0.0122], ["H", "2i", 0.0387, 0.3415, -0.0048], ["H", "2i", 0.0928, 0.8228, 0.75], ["H", "2i", 0.0854, 0.8885, 0.2256], ["H", "2i", 0.1291, 0.5344, 0.6487], ["H", "2i", 0.121, 0.2564, 0.5991], ["H", "2i", 0.1822, 0.7412, 0.9682], ["H", "2i", 0.1789, 0.0659, 0.5015], ["H", "2i", 0.203, 0.4302, 0.4067], ["H", "2i", 0.2611, 0.5145, 0.7853], ["H", "2i", 0.2443, 0.8577, 0.3479], ["H", "2i", 0.3005, 0.7293, 0.2034], ["H", "2i", 0.3532, 0.9844, 0.0747], ["H", "2i", 0.3315, 0.967, 0.8402], ["H", "2i", 0.3573, 0.1863, 0.8482], ["H", "2i", 0.4027, 0.0719, 0.6971], ["H", "2i", 0.4284, 0.6709, 0.6236], ["H", "2i", 0.4671, 0.3336, 0.5413], ["H", "2i", 0.4644, 0.8641, 0.5476]], "relaxed_in": "r²SCAN+rVV10", "starting_structure": "a measured one from the Crystallography Open Database"}, "values": {"filled_shells": {"Si 3p": {"electrons_per_atom": 2.0, "centre_eV": null, "lower_mark_eV": null, "upper_mark_eV": -0.5}, "C 2p": {"electrons_per_atom": 3.3, "centre_eV": -3.97, "lower_mark_eV": -8.6, "upper_mark_eV": -1.3}, "H 1s": {"electrons_per_atom": 0.8, "centre_eV": -4.78, "lower_mark_eV": -10.8, "upper_mark_eV": -1.9}}, "shares_within_0.3_eV_of_the_valence_band_top_percent": {"C 2p": 82, "H 1s": 9, "Si 3p": 6, "the rest": 3}, "shares_within_0.3_eV_of_the_conduction_band_bottom_percent": {"C 2p": 86, "Si 3p": 4, "H 1s": 1, "the rest": 9}, "shares_of_the_highest_filled_state_percent": {"C 2p": 81, "H 1s": 10, "Si 3p": 6, "the rest": 2}, "shares_of_the_lowest_empty_state_percent": {"C 2p": 83, "Si 3p": 6, "H 1s": 2, "the rest": 9}}, "ground_state": {"method": "r²SCAN+rVV10", "program": "our DFT code", "energy_above_hull_meV_per_atom": 116, "magnetic_order": "none"}, "notes_on_the_results": {"notes": ["Part of Si 3p lies far down, among the s bands, which pull its lower mark down to −12.5 eV, and can pull its centre too, which comes out at −4.15 eV, so neither is given as a value.", "The remaining notes are on the crystal's structure and ground state.", "Its volume ends 6% smaller than in the measured structure from which it began. The calculation leaves out thermal and zero-point expansion."]}, "run_times": {"this_property": ["Our DFT code, r²SCAN+rVV10 single point with density of states (66 atoms, 48 k-points, 336-point k-mesh for the density of states): 1.9 min on 16 vCPUs (AMD EPYC)."]}}